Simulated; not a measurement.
{"material": "HfPd₃ on 4H-SiC(000-1)", "family": "contacts to silicon carbide", "design": {"semiconductor": "4H-SiC", "face": "(000-1)", "contact": "HfPd3"}, "name": "HfPd₃ on 4H-SiC(000-1)", "semiconductor": "4H-SiC", "semiconductor_face": "(000-1)", "contact": "HfPd3", "contact_structure": "relaxed from COD 1523506", "contact_space_group": "P6_3/mmc", "spin": "none, so any magnetic order is left out", "terminating_element": null, "segregated_element": null, "method": "Periodic cells of alternating semiconductor and contact, each with two interfaces and its own orientation of the contact, which takes the strain. The learned potential PET-MAD chose each cell's endings and arrangement. Our DFT code then relaxed all but the semiconductor's middle in r²SCAN (PAW, 480 eV). A barrier joins r²SCAN's Fermi level to the bulk's HSE06 band edges through the electrostatic potential in that middle, with spin–orbit coupling in the valence edge. It is the named face's, and the interface energy is the mean of that face's and the opposite one's. The interface energy is against the bulk semiconductor and the strained contact, whose strain energy is the learned potential's, at the chemical potentials given, which are in the middle of any range that is left free, and against the pure element for any added atoms. That with no reservoir has each cell at the potentials that favour it least, of those that the two crystals allow. A relaxation has settled once its forces are under 0.12 eV/Å and the next step promises under 0.03 eV, or once they are under 0.35 eV/Å and two steps have gained under 0.03 eV.", "check_against_measurements": {"summary": "This method failed its comparison with measurements on such contacts. Against 8 published barriers of cleanly laid or reacted contacts on bare 6H-SiC, it was 0.39 eV off (root mean square), and 0.18 eV too high on average. Seven more, on oxygen-covered 3C-SiC, were 0.71 eV too low. Over all 15, the difference between two contacts was 0.51 eV off, which is worse than the 0.41 eV of predicting none, and had the right sign in only 12 of 23 pairs that differ by 0.2 eV or more. Most compounds, and interface energies, are unchecked. The calculated gaps are 0.11 to 0.14 eV under the measured ones in Hara's thesis (Kyoto University). So these values are this method's, and aren't known to be a real contact's.", "properties": {}}, "notes": ["on this polar face the barrier is rough, as the potential's slope in the semiconductor's middle is followed in a straight line to the face", "every interface is clean and at 0 K; the search lets the outer 3 to 4 Å of each crystal mix, which for a reactive metal can take up most or all of the contact, as that may be only 11 Å thick", "the search is short and can miss the lowest arrangement, and the barriers have no image lowering or band bending", "the k-mesh is shifted to leave out the zone's centre, so states at a band's very edge aren't sampled; a negative barrier means that the Fermi level lies in the band, and its size is rough", "VASP supplied the band edges' small steps from the k-mesh to the true extrema, and the spin–orbit shift", "the search could add or remove outer atoms, so the element that meets the contact needn't be the one that usually ends this face"], "electron_barrier_eV": 1.27, "hole_barrier_eV": 1.87, "hse06_band_gap_eV": 3.14, "interface_energy_J_per_m2": 1.54, "interface_energy_with_no_reservoir_J_per_m2": 2.5, "values_are": "means over the cells", "cells_without_a_result": 0, "barrier_standard_error_eV": 0.19, "barrier_standard_error_is": "from the 0.27 eV by which such a contact's cells usually scatter", "chemical_potentials_against_the_elements_eV": {"Si": -0.36, "C": -0.36, "Hf": -1.78, "Pd": -0.59}, "cells": [{"contact_face": "(10-10)", "contact_strains_percent": [-0.0, -5.2], "area_angstrom2": 49.2, "formula": "C54Hf8Pd30Si61", "electron_barrier_eV": 1.2, "hole_barrier_eV": 1.94, "interface_energy_J_per_m2": 1.81, "rough_electron_barrier_at_the_opposite_face_eV": 1.54, "k_mesh": [6, 4, 1], "largest_force_eV_per_angstrom": 0.052, "relaxation_settled": true, "thickest_mixed_layer_angstrom": 0.4, "contact_atoms": 38, "contact_atoms_over_3.6_angstrom_from_the_semiconductors": 20, "structure_from_the_learned_potential": {"lattice_angstrom": [[4.614, 2.664, 0.0], [-4.614, 7.991, 0.0], [-0.741, 2.856, 36.853]], "species": ["Pd", "Pd", "Hf", "Pd", "Pd", "Pd", "Pd", "Si", "Pd", "Pd", "Si", "Si", "Si", "Si", "Si", "Si", "C", "C", "C", "C", "C", "C", "Si", "Si", "Si", "Si", "Si", "Si", "C", "C", "C", "C", "C", "C", "Si", "Si", "Si", "Si", "Si", "Si", "C", "C", "C", "C", "C", "C", "Si", "Si", "Si", "Si", "Si", "Si", "C", "C", "C", "C", "C", "C", "Si", "Si", "Si", "Si", "Si", "Si", "C", "C", "C", "C", "C", "C", "Si", "Si", "Si", "Si", "Si", "Si", "C", "C", "C", "C", "C", "C", "Si", "Si", "Si", "Si", "Si", "Si", "C", "C", "C", "C", "C", "C", "Si", "Si", "Si", "Si", "Si", "Si", "C", "C", "C", "C", "C", "C", "Si", "Si", "Si", "Si", "Si", "Si", "C", "C", "C", "C", "C", "C", "Si", "Si", "Si", "Si", "Si", "Si", "Pd", "Pd", "Pd", "Pd", "Pd", "Pd", "Hf", "Pd", "Pd", "Hf", "Hf", "Pd", "Pd", "Pd", "Pd", "Hf", "Pd", "Pd", "Pd", "Pd", "Pd", "Pd", "Hf", "Pd", "Pd", "Hf", "Hf", "Pd", "Pd"], "cartesian_positions_angstrom": [[-3.503, 7.075, -14.567], [-1.158, 8.418, -14.501], [2.189, 5.171, -13.68], [-0.06, 3.796, -13.569], [-2.364, 5.065, -12.794], [2.245, 2.466, -12.731], [-0.063, 6.415, -12.741], [-2.514, 7.975, -12.58], [-0.199, 1.296, -12.515], [0.067, 9.188, -12.129], [-1.478, 2.621, -10.516], [-0.017, 5.366, -10.516], [1.544, 2.649, -10.429], [-3.052, 5.314, -10.419], [-1.579, 7.987, -10.341], [-0.002, 0.051, -10.29], [0.007, 3.577, -9.854], [1.564, 6.186, -9.843], [-0.001, 8.867, -9.747], [-1.537, 6.213, -9.756], [3.06, 3.557, -9.725], [1.532, 0.914, -9.683], [-0.005, 3.562, -7.925], [1.546, 6.202, -7.916], [-1.535, 6.212, -7.871], [3.067, 3.559, -7.845], [0.006, 8.879, -7.85], [1.54, 0.9, -7.821], [-1.541, 4.433, -7.275], [0.011, 7.095, -7.267], [1.524, 4.441, -7.263], [-0.007, 1.796, -7.251], [-3.071, 7.102, -7.239], [-1.528, 9.772, -7.23], [-1.534, 9.77, -5.34], [-0.004, 1.788, -5.352], [0.006, 7.1, -5.36], [-3.074, 7.102, -5.345], [1.531, 4.443, -5.36], [-1.538, 4.436, -5.366], [0.002, 8.876, -4.72], [1.535, 0.891, -4.722], [1.54, 6.215, -4.726], [-1.534, 6.213, -4.728], [3.073, 3.558, -4.723], [-0.002, 3.557, -4.721], [0.0, 8.879, -2.832], [1.538, 0.888, -2.832], [1.538, 6.215, -2.832], [-1.538, 6.215, -2.832], [3.076, 3.552, -2.832], [0.0, 3.552, -2.832], [-3.076, 5.327, -2.209], [-1.538, 7.991, -2.209], [-1.538, 2.664, -2.209], [0.0, 5.327, -2.209], [0.0, 0.0, -2.209], [1.538, 2.664, -2.209], [-3.076, 5.327, -0.315], [-1.538, 7.991, -0.315], [-1.538, 2.664, -0.315], [0.0, 5.327, -0.315], [0.0, 0.0, -0.315], [1.538, 2.664, -0.315], [0.0, 8.879, 0.315], [1.538, 0.888, 0.315], [1.538, 6.215, 0.315], [-1.538, 6.215, 0.315], [3.076, 3.552, 0.315], [0.0, 3.552, 0.315], [0.0, 8.879, 2.203], [1.538, 0.888, 2.203], [1.538, 6.215, 2.203], [-1.538, 6.215, 2.203], [3.076, 3.552, 2.203], [0.0, 3.552, 2.203], [-1.538, 9.767, 2.826], [0.0, 1.776, 2.826], [0.0, 7.103, 2.826], [-3.076, 7.103, 2.826], [1.538, 4.44, 2.826], [-1.538, 4.44, 2.826], [-1.54, 9.768, 4.72], [-0.0, 1.775, 4.721], [0.003, 7.104, 4.719], [-3.075, 7.105, 4.72], [1.538, 4.436, 4.72], [-1.536, 4.439, 4.72], [-0.003, 8.883, 5.351], [1.536, 0.888, 5.36], [1.541, 6.209, 5.351], [-1.534, 6.217, 5.349], [3.076, 3.551, 5.358], [-0.001, 3.549, 5.36], [-1.536, 6.214, 7.23], [-0.009, 8.883, 7.233], [1.54, 6.202, 7.233], [3.08, 3.551, 7.242], [1.536, 0.888, 7.246], [0.001, 3.547, 7.246], [1.531, 7.984, 7.818], [1.547, 2.666, 7.874], [-1.543, 7.989, 7.873], [-0.001, 5.321, 7.873], [-0.003, 0.004, 7.894], [-1.533, 2.654, 7.893], [1.53, 7.982, 9.679], [1.554, 2.67, 9.76], [-0.004, 5.32, 9.768], [-1.543, 7.986, 9.769], [-1.53, 2.655, 9.796], [-0.001, 0.006, 9.796], [-1.564, 6.197, 10.336], [0.007, 8.871, 10.355], [1.537, 6.218, 10.357], [0.015, 3.548, 10.406], [1.544, 0.898, 10.406], [3.08, 3.551, 10.486], [-1.916, 5.989, 12.179], [0.305, 8.728, 12.203], [1.564, 6.546, 12.205], [0.251, 3.301, 12.266], [1.451, 1.227, 12.265], [2.858, 3.423, 12.438], [-0.383, 6.877, 13.494], [1.408, 4.86, 13.813], [-1.233, 9.439, 13.807], [-3.206, 7.52, 13.84], [-1.237, 4.104, 13.847], [3.745, 3.932, 14.806], [1.306, 2.523, 15.048], [-1.88, 6.006, 15.739], [0.446, 7.341, 15.844], [0.355, 9.952, 16.568], [2.657, 5.967, 16.59], [0.361, 4.616, 16.502], [-1.964, 8.644, 16.481], [2.624, 3.28, 17.383], [0.336, 1.96, 17.424], [-0.79, 6.64, 18.155], [1.537, 7.968, 18.3], [-0.79, 3.974, 19.064], [-3.094, 7.964, 19.023], [1.504, 5.297, 19.058], [-0.796, 9.292, 19.018], [1.508, 2.626, 19.855], [3.788, 3.975, 19.852], [0.374, 7.283, 20.702], [-1.949, 5.943, 20.728], [-1.917, 8.594, 21.531], [0.341, 4.62, 21.618], [2.642, 5.972, 21.576], [0.365, 9.949, 21.476]]}, "structure_relaxed_in_r2scan": {"lattice_angstrom": [[4.614, 2.664, 0.0], [-4.614, 7.991, 0.0], [-1.089, 2.799, 36.816]], "species": ["Pd", "Pd", "Hf", "Pd", "Pd", "Pd", "Pd", "Si", "Pd", "Pd", "Si", "Si", "Si", "Si", "Si", "Si", "C", "C", "C", "C", "C", "C", "Si", "Si", "Si", "Si", "Si", "Si", "C", "C", "C", "C", "C", "C", "Si", "Si", "Si", "Si", "Si", "Si", "C", "C", "C", "C", "C", "C", "Si", "Si", "Si", "Si", "Si", "Si", "C", "C", "C", "C", "C", "C", "Si", "Si", "Si", "Si", "Si", "Si", "C", "C", "C", "C", "C", "C", "Si", "Si", "Si", "Si", "Si", "Si", "C", "C", "C", "C", "C", "C", "Si", "Si", "Si", "Si", "Si", "Si", "C", "C", "C", "C", "C", "C", "Si", "Si", "Si", "Si", "Si", "Si", "C", "C", "C", "C", "C", "C", "Si", "Si", "Si", "Si", "Si", "Si", "C", "C", "C", "C", "C", "C", "Si", "Si", "Si", "Si", "Si", "Si", "Pd", "Pd", "Pd", "Pd", "Pd", "Pd", "Hf", "Pd", "Pd", "Hf", "Hf", "Pd", "Pd", "Pd", "Pd", "Hf", "Pd", "Pd", "Pd", "Pd", "Pd", "Pd", "Hf", "Pd", "Pd", "Hf", "Hf", "Pd", "Pd"], "cartesian_positions_angstrom": [[-3.168, 7.131, -14.506], [-0.844, 8.481, -14.478], [2.595, 5.221, -13.573], [0.324, 3.852, -13.578], [-1.94, 5.077, -12.661], [2.587, 2.534, -12.712], [0.32, 6.468, -12.746], [-2.174, 8.038, -12.54], [0.198, 1.317, -12.531], [0.391, 9.211, -12.143], [-1.544, 2.613, -10.566], [-0.076, 5.331, -10.522], [1.5, 2.626, -10.464], [-3.083, 5.31, -10.378], [-1.618, 7.977, -10.28], [-0.037, 0.056, -10.321], [-0.034, 3.552, -9.855], [1.506, 6.182, -9.84], [-0.042, 8.87, -9.753], [-1.572, 6.202, -9.724], [3.016, 3.543, -9.747], [1.494, 0.903, -9.667], [-0.03, 3.551, -7.937], [1.512, 6.199, -7.917], [-1.56, 6.204, -7.853], [3.037, 3.55, -7.87], [-0.019, 8.882, -7.847], [1.507, 0.899, -7.818], [-1.565, 4.424, -7.267], [-0.015, 7.097, -7.255], [1.499, 4.435, -7.262], [-0.039, 1.787, -7.245], [-3.097, 7.101, -7.227], [-1.555, 9.769, -7.224], [-1.549, 9.769, -5.34], [-0.023, 1.784, -5.354], [-0.009, 7.098, -5.356], [-3.089, 7.1, -5.342], [1.516, 4.439, -5.364], [-1.553, 4.429, -5.366], [-0.012, 8.874, -4.714], [1.521, 0.89, -4.718], [1.527, 6.212, -4.722], [-1.547, 6.209, -4.724], [3.059, 3.555, -4.718], [-0.014, 3.554, -4.719], [0.0, 8.879, -2.832], [1.538, 0.888, -2.832], [1.538, 6.215, -2.832], [-1.538, 6.215, -2.832], [3.076, 3.552, -2.832], [0.0, 3.552, -2.832], [-3.076, 5.327, -2.209], [-1.538, 7.991, -2.209], [-1.538, 2.664, -2.209], [0.0, 5.327, -2.209], [0.0, 0.0, -2.209], [1.538, 2.664, -2.209], [-3.076, 5.327, -0.315], [-1.538, 7.991, -0.315], [-1.538, 2.664, -0.315], [0.0, 5.327, -0.315], [0.0, 0.0, -0.315], [1.538, 2.664, -0.315], [0.0, 8.879, 0.315], [1.538, 0.888, 0.315], [1.538, 6.215, 0.315], [-1.538, 6.215, 0.315], [3.076, 3.552, 0.315], [0.0, 3.552, 0.315], [0.0, 8.879, 2.203], [1.538, 0.888, 2.203], [1.538, 6.215, 2.203], [-1.538, 6.215, 2.203], [3.076, 3.552, 2.203], [0.0, 3.552, 2.203], [-1.538, 9.767, 2.826], [0.0, 1.776, 2.826], [0.0, 7.103, 2.826], [-3.076, 7.103, 2.826], [1.538, 4.44, 2.826], [-1.538, 4.44, 2.826], [-1.539, 9.768, 4.72], [0.001, 1.775, 4.721], [0.003, 7.104, 4.719], [-3.075, 7.105, 4.72], [1.539, 4.436, 4.72], [-1.535, 4.438, 4.72], [-0.003, 8.884, 5.35], [1.537, 0.888, 5.358], [1.542, 6.209, 5.35], [-1.533, 6.217, 5.347], [3.078, 3.552, 5.355], [0.001, 3.549, 5.358], [-1.533, 6.216, 7.23], [-0.008, 8.886, 7.236], [1.542, 6.203, 7.236], [3.085, 3.555, 7.243], [1.54, 0.888, 7.249], [0.003, 3.55, 7.249], [1.535, 7.988, 7.812], [1.553, 2.67, 7.868], [-1.539, 7.99, 7.871], [-0.0, 5.324, 7.87], [-0.001, 0.008, 7.89], [-1.529, 2.656, 7.889], [1.534, 7.986, 9.671], [1.557, 2.672, 9.755], [-0.001, 5.324, 9.772], [-1.539, 7.988, 9.773], [-1.527, 2.655, 9.801], [0.0, 0.01, 9.801], [-1.562, 6.198, 10.343], [0.011, 8.875, 10.347], [1.542, 6.222, 10.347], [0.022, 3.55, 10.399], [1.55, 0.903, 10.399], [3.083, 3.554, 10.497], [-1.935, 5.98, 12.179], [0.3, 8.688, 12.188], [1.525, 6.564, 12.188], [0.272, 3.318, 12.261], [1.474, 1.235, 12.262], [2.853, 3.42, 12.452], [-0.416, 6.86, 13.507], [1.403, 4.873, 13.804], [-1.224, 9.43, 13.8], [-3.198, 7.505, 13.803], [-1.25, 4.122, 13.802], [3.775, 3.951, 14.781], [1.35, 2.55, 15.086], [-1.896, 5.998, 15.72], [0.422, 7.331, 15.846], [0.356, 9.945, 16.539], [2.65, 5.975, 16.549], [0.349, 4.618, 16.508], [-1.969, 8.634, 16.494], [2.621, 3.278, 17.396], [0.333, 1.957, 17.436], [-0.789, 6.638, 18.166], [1.537, 7.973, 18.288], [-0.79, 3.978, 19.063], [-3.09, 7.96, 19.041], [1.51, 5.299, 19.057], [-0.795, 9.291, 19.035], [1.504, 2.626, 19.855], [3.8, 3.967, 19.85], [0.381, 7.302, 20.684], [-1.954, 5.958, 20.705], [-1.918, 8.591, 21.575], [0.349, 4.654, 21.597], [2.656, 5.993, 21.571], [0.366, 9.953, 21.516]]}}, {"contact_face": "(0001)", "contact_strains_percent": [-5.2, -5.2], "area_angstrom2": 24.6, "formula": "C24Hf6Pd21Si27", "electron_barrier_eV": 1.34, "hole_barrier_eV": 1.8, "interface_energy_J_per_m2": 1.28, "rough_electron_barrier_at_the_opposite_face_eV": 1.33, "k_mesh": [6, 6, 1], "largest_force_eV_per_angstrom": 0.071, "relaxation_settled": true, "thickest_mixed_layer_angstrom": 0.0, "contact_atoms": 27, "contact_atoms_over_3.6_angstrom_from_the_semiconductors": 20, "structure_from_the_learned_potential": {"lattice_angstrom": [[4.614, 2.664, 0.0], [-4.614, 2.664, 0.0], [-0.014, -1.773, 38.434]], "species": ["Hf", "Pd", "Pd", "Pd", "Hf", "Pd", "Pd", "Pd", "Si", "Si", "Si", "C", "C", "C", "Si", "Si", "Si", "C", "C", "C", "Si", "Si", "Si", "C", "C", "C", "Si", "Si", "Si", "C", "C", "C", "Si", "Si", "Si", "C", "C", "C", "Si", "Si", "Si", "C", "C", "C", "Si", "Si", "Si", "C", "C", "C", "Si", "Si", "Si", "C", "C", "C", "Si", "Si", "Si", "Pd", "Pd", "Pd", "Pd", "Pd", "Pd", "Hf", "Hf", "Pd", "Pd", "Pd", "Pd", "Pd", "Pd", "Hf", "Hf", "Pd", "Pd", "Pd"], "cartesian_positions_angstrom": [[-3.077, 3.553, -15.214], [1.537, 3.568, -15.128], [-0.78, 4.879, -15.129], [-0.757, 2.218, -15.127], [3.075, 3.552, -12.809], [0.789, 2.253, -12.722], [-1.524, 3.52, -12.721], [0.73, 4.889, -12.719], [1.472, 2.62, -10.418], [-1.542, 2.748, -10.417], [-4.537, 2.632, -10.416], [3.077, 3.554, -9.915], [0.002, 3.555, -9.712], [-3.073, 3.555, -9.704], [3.076, 3.555, -7.92], [0.0, 3.554, -7.845], [-3.075, 3.554, -7.842], [-0.012, 1.772, -7.256], [3.076, 1.793, -7.257], [1.549, 4.434, -7.256], [-0.007, 1.773, -5.353], [1.544, 4.437, -5.353], [-1.537, 4.45, -5.353], [1.539, 0.89, -4.729], [-1.538, 0.89, -4.716], [0.0, 3.552, -4.728], [1.538, 0.888, -2.832], [-1.538, 0.888, -2.832], [0.0, 3.552, -2.832], [-1.538, 2.664, -2.209], [0.0, 0.0, -2.209], [1.538, 2.664, -2.209], [-1.538, 2.664, -0.315], [0.0, 0.0, -0.315], [1.538, 2.664, -0.315], [1.538, 0.888, 0.315], [-1.538, 0.888, 0.315], [0.0, 3.552, 0.315], [1.538, 0.888, 2.203], [-1.538, 0.888, 2.203], [0.0, 3.552, 2.203], [0.0, 1.776, 2.826], [1.538, 4.44, 2.826], [-1.538, 4.44, 2.826], [-0.001, 1.776, 4.72], [1.538, 4.439, 4.716], [-1.539, 4.438, 4.716], [1.539, 0.885, 5.356], [-1.54, 0.884, 5.356], [-0.0, 3.554, 5.356], [-0.001, 3.555, 7.241], [3.072, 3.547, 7.241], [-3.072, 3.548, 7.241], [1.533, 2.662, 7.868], [0.002, 0.002, 7.87], [-1.536, 2.658, 7.87], [1.24, 2.5, 9.732], [0.013, 0.337, 9.733], [-1.248, 2.481, 9.733], [2.763, 3.369, 11.228], [0.004, 3.909, 11.229], [-2.763, 3.364, 11.232], [1.514, 1.857, 13.636], [-0.84, 3.065, 13.638], [-0.709, 0.422, 13.644], [-3.086, 1.78, 13.827], [3.061, 1.779, 15.906], [0.743, 3.1, 16.115], [-1.533, 1.777, 16.116], [0.75, 0.466, 16.119], [-0.786, 0.445, 18.474], [1.531, 1.782, 18.476], [-0.785, 3.118, 18.477], [-3.089, 1.781, 18.524], [-0.013, 1.781, 20.812], [2.304, 3.1, 20.898], [-0.031, 4.444, 20.899], [-2.314, 3.13, 20.899]]}, "structure_relaxed_in_r2scan": {"lattice_angstrom": [[4.614, 2.664, 0.0], [-4.614, 2.664, 0.0], [-0.014, -1.769, 38.379]], "species": ["Hf", "Pd", "Pd", "Pd", "Hf", "Pd", "Pd", "Pd", "Si", "Si", "Si", "C", "C", "C", "Si", "Si", "Si", "C", "C", "C", "Si", "Si", "Si", "C", "C", "C", "Si", "Si", "Si", "C", "C", "C", "Si", "Si", "Si", "C", "C", "C", "Si", "Si", "Si", "C", "C", "C", "Si", "Si", "Si", "C", "C", "C", "Si", "Si", "Si", "C", "C", "C", "Si", "Si", "Si", "Pd", "Pd", "Pd", "Pd", "Pd", "Pd", "Hf", "Hf", "Pd", "Pd", "Pd", "Pd", "Pd", "Pd", "Hf", "Hf", "Pd", "Pd", "Pd"], "cartesian_positions_angstrom": [[-3.07, 3.55, -15.165], [1.546, 3.561, -15.093], [-0.773, 4.875, -15.094], [-0.754, 2.209, -15.093], [3.08, 3.549, -12.674], [0.792, 2.254, -12.735], [-1.515, 3.515, -12.74], [0.733, 4.883, -12.735], [1.462, 2.617, -10.419], [-1.544, 2.752, -10.421], [-4.537, 2.624, -10.418], [3.075, 3.552, -9.918], [-0.002, 3.552, -9.699], [-3.077, 3.552, -9.699], [3.076, 3.553, -7.924], [-0.001, 3.552, -7.846], [-3.076, 3.552, -7.846], [-0.012, 1.769, -7.25], [3.076, 1.791, -7.25], [1.549, 4.433, -7.25], [-0.008, 1.771, -5.353], [1.545, 4.436, -5.354], [-1.538, 4.449, -5.353], [1.538, 0.888, -4.726], [-1.538, 0.888, -4.714], [-0.0, 3.552, -4.727], [1.538, 0.888, -2.832], [-1.538, 0.888, -2.832], [0.0, 3.552, -2.832], [-1.538, 2.664, -2.209], [0.0, 0.0, -2.209], [1.538, 2.664, -2.209], [-1.538, 2.664, -0.315], [0.0, 0.0, -0.315], [1.538, 2.664, -0.315], [1.538, 0.888, 0.315], [-1.538, 0.888, 0.315], [0.0, 3.552, 0.315], [1.538, 0.888, 2.203], [-1.538, 0.888, 2.203], [0.0, 3.552, 2.203], [0.0, 1.776, 2.826], [1.538, 4.44, 2.826], [-1.538, 4.44, 2.826], [-0.0, 1.776, 4.724], [1.537, 4.44, 4.721], [-1.539, 4.44, 4.72], [1.54, 0.887, 5.354], [-1.541, 0.886, 5.354], [-0.002, 3.555, 5.354], [-0.003, 3.554, 7.243], [3.071, 3.548, 7.243], [-3.074, 3.549, 7.243], [1.53, 2.663, 7.868], [0.001, 0.004, 7.868], [-1.538, 2.658, 7.869], [1.218, 2.501, 9.729], [0.016, 0.358, 9.729], [-1.241, 2.469, 9.73], [2.738, 3.361, 11.231], [-0.003, 3.939, 11.228], [-2.743, 3.362, 11.233], [1.518, 1.851, 13.624], [-0.832, 3.054, 13.616], [-0.7, 0.419, 13.621], [-3.081, 1.775, 13.798], [3.073, 1.776, 15.897], [0.75, 3.092, 16.112], [-1.523, 1.773, 16.113], [0.756, 0.467, 16.113], [-0.779, 0.441, 18.473], [1.538, 1.778, 18.474], [-0.78, 3.116, 18.473], [-3.084, 1.778, 18.482], [-0.007, 1.781, 20.837], [2.312, 3.095, 20.883], [-0.029, 4.444, 20.883], [-2.304, 3.133, 20.883]]}}], "notes_on_the_results": {"notes": ["the search could add or remove atoms at the chemical potentials given, as if from a reservoir, and the interface energy includes what that gained; had the two crystals been their only source, with pure elements left over, the same cells would give 2.50 J/m², or less if those elements reacted in turn"]}, "run_times": ["structure search with the learned potential PET-MAD, 2 runs (78 to 153 atoms): 670 to 881 s each on 16 vCPUs (AMD EPYC).", "r²SCAN relaxation in our DFT code, 2 runs (78 to 153 atoms): 140 to 308 s each on 16 vCPUs (AMD EPYC).", "r²SCAN single point in our DFT code (153 atoms): 1,292 s on 16 vCPUs (Intel Xeon).", "r²SCAN single point in our DFT code (78 atoms): 122 s on 16 vCPUs (Intel Xeon)."]}